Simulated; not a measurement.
{"series": "A molecule parts over two of the surface's atoms (the proton's relay: none; the surface: GaN(0001), with three F for every four top Ga atoms; the site: 2; the cation's halogens: F; the atoms to which its halves are drawn: Ga and N)", "what_changes": "the etchant", "about": "These values are gathered from the members' own records, and the series may have further members that aren't given here. A pair of members is compared in the methods that have both. The methods disagree on it if two put it in opposite orders, each by more than any stated margin, and it's otherwise too close to tell if one is within that margin. Signs are counted likewise. A percentage is null where the mean size is within the margin. Agreement between methods doesn't show that they're right.", "quantities": [{"quantity": "the adsorption energy, in eV", "methods_and_checks": ["Plane-wave PAW DFT on slabs in the DFT code, with no zero-point terms. A learned potential proposed the structures, r²SCAN+rVV10 converged them, and any other method is a single point on those. This sort of step hasn't been checked against measurements. Where 17 saddles from the same search were set against experiments, mostly for small molecules on silicon and metals, r²SCAN+rVV10's energy from the gas was off by 0.38 eV on average (70% of their mean size), and too low in 16. RPBE has no dispersion term, so can put a state that dispersion binds, as it does a large adsorbed molecule, far too high. The methods' agreement is therefore also counted without it."], "members": [{"member": "HCl", "note": "Its own record lists a doubt. In its product the new halogen also bridges to a second cation, Ga96.", "r²SCAN+rVV10": -0.2, "HSE06-D3(BJ)": -0.21, "rev-vdW-DF2": -0.16, "RPBE": -0.03, "ωB97M-V": -0.17}, {"member": "HF", "note": "Its own record lists a doubt. Its path starts after some of the surface's atoms have changed their bonds, whose barrier wasn't calculated.", "r²SCAN+rVV10": -1.31, "HSE06-D3(BJ)": -1.03, "rev-vdW-DF2": -1.05, "RPBE": -0.44, "ωB97M-V": -1.18}], "agreement": {"margin": 0.03, "all methods but RPBE": {"on_each_member's_sign": {"agree": 2, "disagree": 0}, "on_each_pair's_order": {"agree": 1, "disagree": 0}}, "all methods": {"on_each_member's_sign": {"agree": 1, "disagree": 0, "too_close_to_tell": 1}, "on_each_pair's_order": {"agree": 1, "disagree": 0}}, "HSE06-D3(BJ) against r²SCAN+rVV10": {"on_each_member's_sign": {"agree": 2, "disagree": 0}, "on_each_pair's_order": {"agree": 1, "disagree": 0}, "mean_difference": 0.135, "mean_absolute_difference_as_percent_of_the_mean_size": 19.2, "mean_absolute_difference_in_changes_between_members_as_percent_of_their_mean_size": 26.1}, "rev-vdW-DF2 against r²SCAN+rVV10": {"on_each_member's_sign": {"agree": 2, "disagree": 0}, "on_each_pair's_order": {"agree": 1, "disagree": 0}, "mean_difference": 0.15, "mean_absolute_difference_as_percent_of_the_mean_size": 19.9, "mean_absolute_difference_in_changes_between_members_as_percent_of_their_mean_size": 19.8}, "ωB97M-V against r²SCAN+rVV10": {"on_each_member's_sign": {"agree": 2, "disagree": 0}, "on_each_pair's_order": {"agree": 1, "disagree": 0}, "mean_difference": 0.08, "mean_absolute_difference_as_percent_of_the_mean_size": 10.6, "mean_absolute_difference_in_changes_between_members_as_percent_of_their_mean_size": 9.0}, "RPBE against r²SCAN+rVV10": {"on_each_member's_sign": {"agree": 1, "disagree": 0, "too_close_to_tell": 1}, "on_each_pair's_order": {"agree": 1, "disagree": 0}, "mean_difference": 0.52, "mean_absolute_difference_as_percent_of_the_mean_size": 68.9, "mean_absolute_difference_in_changes_between_members_as_percent_of_their_mean_size": 63.1}}}]}